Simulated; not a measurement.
{"material": "amorphous SiO₂/largely crystalline HfO₂ with an oxide layer of 75% Ba and 25% Gd", "family": "dipole layers between amorphous silica and largely crystalline hafnia", "design": {"dopant": "Gd", "codopant": "Ba", "share": 75}, "added_cations_1e14_per_cm2": {"Ba": 5.44, "Gd": 1.81}, "method": "Learned potentials made this structure. NEP89 quenched the two films, and PET-MAD relaxed them, and then, with every mass set to 25 u, melted the middle of the stack at 5000 K, held it at 3200 K for 4.5 ps, cooled it to 1400 K in 9 ps and then to 100 K, and relaxed it. r²SCAN in VASP at 420 eV (PAW, Γ point, dipole correction) then relaxed it for up to 12 steps, towards 0.12 eV/Å. Atoms tagged 0 stayed where the potentials put them, and those tagged 2 moved as one body. A threshold shift is the vacuum step of a blank, which is the same stack with a layer of HfO₂, less this stack's. The learned potential is poor for open 4f shells, so it melted Y in place of Gd, and only the DFT relaxation tells the two apart. There Gd is trivalent, with its 4f electrons held in the core, so their levels are left out of the gap. Our DFT code has no PAW file of Eu, Gd or Yb with 4f in the core, so VASP calculated these cells. The undoped ones are our DFT code's.", "check_against_measurements": "This method missed its check: for six elements, differences between mean shifts were 0.32 V off, where 0.25 was allowed and predicting no change gives 0.44. That supports a large change's direction, and not its size. The other quantities are unchecked. No measured shift was compared for Ba. Measured with Gd alone, in other stacks: about −0.35 V from a cap of unknown dose, though +0.11 V without the gate's silicon overlayer (Caraveo-Frescas et al., Applied Physics Letters, 2012).", "limits": "There is no silicon channel, gate metal or fixed charge, and the layer was put at the interface by hand. The potentials have no explicit long-range electrostatics. PET-MAD's energies favour large dipoles more than r²SCAN's do, so it probably exaggerates differences between layers. The slab's free faces can set its gap. The melt's height is fixed by an assumed volume for each oxide, which the added thickness mostly repeats.", "note": "This is one small glass. Its step scatters from glass to glass by 0.6 to 1.2 V, depending on the layer, so only the mean of many is a prediction. A state's shares are of its weight inside VASP's PAW spheres, and another division would give other shares.", "zero_of_the_shifts": "The blank only adds HfO₂ to HfO₂, which should shift nothing, yet its vacuum step lies 0.26 ± 0.05 V from that of the stack with no layer, for an unknown cause. So the zero of these shifts is unsure by about that much, and those from the blank were mostly more negative than the measured ones.", "threshold_shift_of_all_cells_V": {"mean": -1.005, "standard_error": 0.079, "cells": 126, "mean_from_the_stack_with_no_layer": -0.74}, "r2SCAN": {"vacuum_step_hafnia_less_silica_eV": -0.611, "slab_gap_eV": 3.127, "highest_filled_state_shares": {"O": 0.95, "Si": 0.0, "Hf": 0.01, "Ba": 0.03, "Gd": 0.0}, "lowest_empty_state_shares": {"O": 0.53, "Si": 0.47, "Hf": 0.0, "Ba": 0.0, "Gd": 0.0}, "threshold_shift_V": -1.316, "largest_force_left_eV_per_angstrom": 0.098, "dopants": {"Ba": {"effective_coordination_number": 6.29, "oxygen_bond_angstrom": 2.755, "share_of_its_oxygens_on_Si": 0.65, "share_of_its_oxygens_on_Hf": 0.38}, "Gd": {"effective_coordination_number": 5.2, "oxygen_bond_angstrom": 2.285, "share_of_its_oxygens_on_Si": 0.73, "share_of_its_oxygens_on_Hf": 0.36}}, "Si_O_Si_bridges": 41, "oxygens_on_one_Si": 13, "O_O_bonds": 0}, "structure_from_the_learned_potentials": {"cell_angstrom": [10.5, 10.5, 29.0], "elements": "O O O O Si O O Si Si Si O O Si O O O O Si Si O O O O O Si Si O Si O O O O O Si Si Si O Si Si Si Si O O O O O O Si O O O O O O O O O O Si Si Si O O Si O O Si O O O Si O O O O O Hf O O Hf O O O O Hf O O O O O O O Hf O Hf O Hf O O Hf O O Hf Hf Hf Hf O Hf Hf O O Hf O O Hf O O O O O O Hf Hf O Hf O O O O O Hf Hf Hf O O Hf O Hf O O Hf O O O O O Ba O Ba Gd O Ba O O Ba O Gd Ba Ba O O", "tags": "10110100000110001001000101100101011111111000110110010101111011101001000121111222212212211111221112221112111221121212212121112112121222221221122211111111111111111", "positions_angstrom": [[3.647, 8.396, 11.446], [8.428, 9.501, 7.148], [1.036, 2.616, 9.448], [9.863, 5.627, 12.72], [6.46, 1.243, 5.672], [7.637, 4.14, 11.866], [7.334, 5.438, 5.389], [0.918, 10.482, 6.186], [5.293, 10.36, 7.916], [8.407, 6.592, 5.847], [3.147, 2.494, 5.755], [8.842, 3.52, 14.09], [7.394, 8.482, 11.084], [2.041, 4.934, 5.725], [6.105, 4.55, 7.638], [6.341, 0.931, 7.264], [5.209, 0.075, 9.503], [0.314, 2.493, 7.999], [7.405, 8.448, 7.844], [1.607, 9.311, 10.091], [0.814, 1.424, 6.908], [8.409, 8.034, 5.017], [5.873, 8.886, 7.455], [4.895, 5.092, 9.938], [0.693, 5.272, 6.593], [2.623, 4.053, 13.047], [5.623, 1.631, 11.795], [3.574, 0.929, 5.8], [9.287, 2.164, 8.392], [5.258, 2.619, 9.247], [3.861, 0.274, 7.276], [2.222, 2.794, 13.94], [2.281, 0.068, 5.288], [0.452, 9.179, 8.959], [0.653, 6.487, 13.281], [9.046, 4.19, 12.554], [6.084, 9.224, 11.851], [0.739, 6.382, 9.34], [8.703, 0.882, 9.103], [7.935, 4.374, 15.264], [2.159, 8.081, 11.045], [7.872, 6.982, 7.339], [10.147, 10.115, 5.237], [5.003, 0.852, 5.002], [7.245, 6.931, 11.411], [10.285, 7.72, 9.242], [0.218, 3.897, 7.258], [5.746, 1.448, 10.245], [2.106, 3.922, 11.481], [9.927, 5.966, 5.822], [1.153, 6.205, 7.82], [4.077, 9.695, 13.69], [7.592, 0.254, 5.011], [1.19, 7.742, 12.336], [3.555, 4.084, 7.765], [8.617, 9.207, 11.83], [1.872, 5.458, 13.61], [7.461, 1.137, 10.002], [0.746, 3.679, 10.676], [6.264, 4.364, 6.007], [4.739, 8.671, 12.647], [9.849, 10.339, 9.341], [0.13, 5.034, 9.981], [4.898, 4.13, 8.679], [10.083, 3.173, 11.72], [6.743, 2.852, 5.557], [3.355, 4.049, 6.14], [2.081, 6.741, 10.149], [0.94, 9.397, 7.39], [4.732, 4.597, 5.451], [8.635, 9.6, 5.539], [7.486, 8.711, 9.431], [4.615, 9.593, 22.183], [7.199, 3.539, 16.465], [9.234, 7.838, 20.417], [6.799, 6.212, 18.149], [8.038, 4.438, 18.159], [7.384, 0.846, 23.943], [2.086, 9.591, 21.977], [0.844, 2.593, 23.565], [7.384, 7.849, 23.954], [6.48, 4.16, 19.506], [7.384, 4.342, 23.949], [4.941, 4.347, 23.991], [3.06, 0.892, 18.294], [4.94, 7.841, 23.994], [4.619, 2.595, 22.178], [6.448, 7.852, 20.024], [9.926, 0.843, 20.399], [9.361, 2.891, 18.257], [9.159, 4.362, 20.392], [2.824, 0.933, 16.373], [6.089, 2.594, 23.571], [9.862, 9.592, 22.186], [2.764, 4.208, 18.64], [8.582, 8.036, 16.539], [5.356, 2.566, 20.085], [4.942, 0.845, 23.994], [7.335, 6.102, 21.994], [6.088, 9.593, 23.575], [3.936, 6.061, 18.326], [1.205, 4.487, 19.897], [8.393, 10.042, 16.577], [0.839, 6.094, 23.567], [10.442, 2.717, 19.868], [0.116, 9.494, 19.963], [1.604, 2.318, 18.694], [3.501, 7.843, 22.462], [6.083, 6.094, 23.575], [7.203, 10.295, 15.062], [9.961, 0.3, 15.679], [8.748, 7.845, 22.476], [1.797, 9.898, 18.935], [7.334, 9.595, 21.99], [5.372, 6.091, 19.763], [4.618, 6.095, 22.175], [10.196, 4.347, 23.996], [6.99, 9.544, 18.198], [2.137, 7.846, 23.941], [3.985, 0.871, 20.328], [9.864, 6.097, 22.182], [10.498, 6.041, 20.191], [5.655, 9.75, 19.784], [1.147, 7.469, 19.402], [3.504, 4.344, 22.459], [9.429, 6.084, 18.48], [4.007, 4.396, 20.382], [2.091, 2.596, 21.977], [6.523, 1.039, 19.835], [2.137, 4.34, 23.934], [2.899, 8.095, 18.567], [3.506, 0.844, 22.46], [8.752, 4.345, 22.474], [10.197, 0.845, 23.994], [9.866, 2.597, 22.182], [0.842, 9.591, 23.567], [9.568, 9.383, 18.386], [8.754, 0.844, 22.471], [2.137, 0.841, 23.931], [3.931, 7.75, 20.322], [8.009, 7.83, 18.612], [2.088, 6.1, 21.981], [10.195, 7.842, 23.998], [7.339, 2.599, 21.988], [2.236, 7.739, 16.707], [6.9, 5.321, 14.495], [1.68, 9.58, 14.931], [4.2, 4.356, 13.192], [0.54, 2.642, 15.966], [5.816, 5.361, 11.879], [9.128, 5.05, 16.165], [4.307, 6.008, 15.438], [4.283, 9.621, 18.286], [0.171, 7.231, 14.613], [7.911, 7.671, 14.03], [4.209, 2.7, 18.358], [0.283, 6.536, 16.703], [8.015, 0.886, 12.912], [4.599, 1.567, 14.397], [1.76, 4.845, 17.047], [5.11, 7.232, 13.313]]}, "structure_after_r2SCAN": {"cell_angstrom": [10.5, 10.5, 29.0], "elements": "O O O O Si O O Si Si Si O O Si O O O O Si Si O O O O O Si Si O Si O O O O O Si Si Si O Si Si Si Si O O O O O O Si O O O O O O O O O O Si Si Si O O Si O O Si O O O Si O O O O O Hf O O Hf O O O O Hf O O O O O O O Hf O Hf O Hf O O Hf O O Hf Hf Hf Hf O Hf Hf O O Hf O O Hf O O O O O O Hf Hf O Hf O O O O O Hf Hf Hf O O Hf O Hf O O Hf O O O O O Ba O Ba Gd O Ba O O Ba O Gd Ba Ba O O", "tags": "10110100000110001001000101100101011111111000110110010101111011101001000121111222212212211111221112221112111221121212212121112112121222221221122211111111111111111", "positions_angstrom": [[3.87, 8.464, 11.251], [8.428, 9.501, 7.148], [1.088, 2.606, 9.418], [9.978, 5.751, 12.592], [6.46, 1.243, 5.672], [7.83, 4.162, 11.724], [7.334, 5.438, 5.389], [0.918, 10.482, 6.186], [5.293, 10.36, 7.916], [8.407, 6.592, 5.847], [3.147, 2.494, 5.755], [9.012, 3.677, 14.012], [7.558, 8.557, 11.048], [2.041, 4.934, 5.725], [6.105, 4.55, 7.638], [6.341, 0.931, 7.264], [5.22, 0.093, 9.502], [0.314, 2.493, 7.999], [7.405, 8.448, 7.844], [1.725, 9.378, 10.032], [0.814, 1.424, 6.908], [8.409, 8.034, 5.017], [5.873, 8.886, 7.455], [4.932, 5.089, 9.938], [0.693, 5.272, 6.593], [2.759, 4.08, 12.941], [5.703, 1.725, 11.765], [3.574, 0.929, 5.8], [9.287, 2.164, 8.392], [5.26, 2.611, 9.202], [3.861, 0.274, 7.276], [2.346, 2.778, 13.754], [2.281, 0.068, 5.288], [0.511, 9.206, 8.972], [0.798, 6.569, 13.144], [9.215, 4.285, 12.455], [6.271, 9.331, 11.793], [0.842, 6.417, 9.346], [8.725, 0.868, 9.095], [8.082, 4.569, 15.117], [2.372, 8.135, 10.907], [7.872, 6.982, 7.339], [10.147, 10.115, 5.237], [5.003, 0.852, 5.002], [7.389, 7.004, 11.342], [10.372, 7.744, 9.307], [0.218, 3.897, 7.258], [5.78, 1.471, 10.22], [2.31, 3.949, 11.356], [9.927, 5.966, 5.822], [1.153, 6.205, 7.82], [4.167, 9.828, 13.484], [7.592, 0.254, 5.011], [1.433, 7.764, 12.202], [3.555, 4.084, 7.765], [8.804, 9.269, 11.767], [1.932, 5.453, 13.506], [7.478, 1.144, 9.973], [0.908, 3.693, 10.636], [6.264, 4.364, 6.007], [4.888, 8.782, 12.511], [9.906, 10.365, 9.327], [0.276, 5.065, 10.003], [4.898, 4.13, 8.679], [10.283, 3.223, 11.732], [6.743, 2.852, 5.557], [3.355, 4.049, 6.14], [2.258, 6.806, 10.003], [0.94, 9.397, 7.39], [4.732, 4.597, 5.451], [8.635, 9.6, 5.539], [7.567, 8.792, 9.401], [4.944, 9.997, 21.87], [7.416, 3.772, 16.374], [9.527, 8.241, 20.116], [7.039, 6.587, 17.913], [8.294, 4.815, 17.954], [7.713, 1.25, 23.63], [2.415, 9.995, 21.664], [1.173, 2.997, 23.252], [7.712, 8.253, 23.642], [6.734, 4.549, 19.28], [7.712, 4.746, 23.636], [5.269, 4.751, 23.678], [3.303, 1.239, 18.04], [5.269, 8.245, 23.681], [4.948, 2.999, 21.865], [6.698, 8.231, 19.774], [10.198, 1.242, 20.101], [9.673, 3.312, 17.998], [9.44, 4.767, 20.1], [2.942, 1.17, 16.156], [6.418, 2.998, 23.259], [10.191, 9.996, 21.873], [3.033, 4.55, 18.381], [8.737, 8.418, 16.321], [5.618, 2.939, 19.777], [5.271, 1.249, 23.681], [7.664, 6.506, 21.681], [6.416, 9.997, 23.262], [4.171, 6.428, 18.081], [1.466, 4.897, 19.591], [8.518, 10.397, 16.322], [1.167, 6.498, 23.255], [10.731, 3.119, 19.602], [0.347, 9.899, 19.641], [1.883, 2.684, 18.469], [3.83, 8.247, 22.15], [6.412, 6.498, 23.262], [7.222, 10.61, 14.903], [10.011, 0.614, 15.266], [9.077, 8.249, 22.163], [2.058, 10.254, 18.688], [7.662, 9.999, 21.677], [5.628, 6.476, 19.489], [4.947, 6.499, 21.862], [10.525, 4.751, 23.683], [7.216, 9.918, 17.97], [2.466, 8.25, 23.628], [4.248, 1.262, 20.046], [10.193, 6.501, 21.869], [10.76, 6.44, 19.889], [5.889, 10.12, 19.535], [1.383, 7.811, 18.994], [3.833, 4.748, 22.147], [9.641, 6.47, 18.226], [4.276, 4.764, 20.088], [2.419, 3.0, 21.664], [6.769, 1.407, 19.582], [2.466, 4.744, 23.621], [3.158, 8.473, 18.265], [3.834, 1.248, 22.147], [9.08, 4.749, 22.162], [10.526, 1.249, 23.681], [10.195, 3.001, 21.869], [1.171, 9.995, 23.254], [9.788, 9.824, 18.084], [9.083, 1.248, 22.159], [2.466, 1.245, 23.618], [4.191, 8.162, 20.024], [8.244, 8.208, 18.361], [2.416, 6.504, 21.668], [10.524, 8.246, 23.686], [7.668, 3.003, 21.675], [2.511, 8.088, 16.416], [7.0, 5.39, 14.266], [1.785, 9.87, 14.582], [4.312, 4.436, 13.169], [0.742, 2.875, 15.771], [5.974, 5.392, 11.85], [9.212, 5.428, 15.944], [4.414, 6.169, 15.285], [4.535, 10.007, 18.022], [0.34, 7.414, 14.423], [8.033, 7.774, 13.97], [4.459, 3.051, 18.052], [0.589, 6.83, 16.514], [8.261, 1.036, 12.81], [4.837, 1.661, 14.296], [2.072, 5.134, 16.749], [5.244, 7.358, 13.205]]}, "run_times": ["melt and quench of 2 cells with the learned potential PET-MAD, 64 runs (161 atoms): 1,948 to 7,378 s each on 4 vCPUs (AMD EPYC, Intel Xeon).", "r²SCAN relaxation in VASP, 126 runs (161 atoms): 1,208 to 7,001 s each on 16 vCPUs (AMD EPYC, Intel Xeon).", "HSE06 single point in VASP, 4 runs (161 atoms): 1,937 to 2,268 s each on 16 vCPUs (AMD EPYC)."]}